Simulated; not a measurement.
{"formula": "Cs2TlScI6", "space_group": "R-3", "property": "electric field gradients and quadrupole couplings", "method": {"name": "r²SCAN+rVV10", "program": "dft", "known_error": "In our tests on 74 crystals, 83 quadrupole couplings of various elements lay typically 10% from the measured ones, and within 25% four times in five, though small ones can be far off."}, "notes": ["The gradients are for atoms at rest. Vzz is the tensor's principal value of largest size. A coupling is the size of eQVzz/h, for the isotope's tabulated quadrupole moment Q (Stone, IAEA, INDC(NDS)-0833, 2021).", "Spin–orbit coupling is left out, which can move the gradients at and beside Tl and I. In our tests it moved some heavy elements' by next to nothing, and Bi's in Bi₂Se₃ by over half.", "We haven't compared a gradient at Tl with measurement, so the known error doesn't cover it.", "The remaining notes are on the crystal's structure and ground state.", "The gap of a halide in r²SCAN+rVV10 is typically 25 to 35% too narrow, by our tests.", "With spin–orbit coupling a gap in r²SCAN+rVV10 is usually too narrow, so it needn't be nearer the real one than the gap without."], "values": {"sites": {"Cs": {"Vzz_1e21_V_per_m2": 2.14, "asymmetry": 0.0, "isotope": "133Cs", "quadrupole_coupling_size_MHz": 0.177, "highest_NQR_line_MHz": 0.038}, "Tl": {"Vzz_1e21_V_per_m2": 4.43, "asymmetry": 0.0}, "Sc": {"Vzz_1e21_V_per_m2": 0.195, "asymmetry": 0.0, "isotope": "45Sc", "quadrupole_coupling_size_MHz": 1.04, "highest_NQR_line_MHz": 0.222}, "I": {"Vzz_1e21_V_per_m2": 22.0, "asymmetry": 0.11, "Vzz_axis": "towards a neighbouring Sc", "isotope": "127I", "quadrupole_coupling_size_MHz": 367, "highest_NQR_line_MHz": 110}}}, "structure": {"cell": {"a": 8.91, "c": 19.774}, "sites": [["Cs", "6c", 0, 0, 0.246], ["Tl", "3a", 0, 0, 0], ["Sc", "3b", 0, 0, 0.5], ["I", "18f", 0.0372, 0.4493, 0.25]], "relaxed_in": "r²SCAN+rVV10", "starting_structure": "a calculated one from the Open Quantum Materials Database"}, "ground_state": {"method": "r²SCAN+rVV10", "program": "dft", "energy_above_hull_meV_per_atom": 33, "magnetic_order": "none"}, "notes_on_the_results": {"notes": ["Among the atoms of I, Vzz lies along 3 different directions.", "By Löwdin's projections, I's p orbital along the axis of Vzz holds 1.68 electrons, and the two across it 1.84 each on average. These counts move charge from anions to cations, so they compare only between sites with like neighbours, and to about 0.03 electron. In our tests an imbalance of under 0.2 electron followed the gradient poorly."]}, "run_times": {"this_property": ["r²SCAN+rVV10 single point with electric field gradients (10 atoms, 98 k-points): 29 s on 4 vCPUs (Intel Xeon).", "r²SCAN+rVV10 single point (10 atoms, 98 k-points): 46 s on 4 vCPUs (Intel Xeon).", "Together these used 5.0 vCPU-minutes."]}}